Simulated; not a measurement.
{"formula": "CuScO2", "space_group": "R-3m", "property": "dielectric response", "method": {"name": "r²SCAN perturbation theory, at 0 K", "program": "dft", "known_error": "In our tests against measurements, in r²SCAN, electronic permittivities over 5, in transition metals' compounds, were typically 16% too high (12 crystals), and static ones under 20 in those compounds were 13% off (10, mostly measured at room temperature)."}, "notes": ["Our six compounds of Cu had electronic permittivities 15 to 38% too high.", "The indices and the reflectance, at normal incidence, hold well below the gap and above the vibrations, and the polarisability is by Clausius and Mossotti's relation. A single permittivity is a mean over directions, and the single index and the reflectance follow from the mean electronic permittivity. The principal indices are listed lowest first, and the birefringence is their spread.", "Tensors have x along a and y in the plane of a and b, and a Born tensor is that of the atom at its site's listed position, with a row for each direction of the field.", "The listed frequencies are harmonic, at Γ and transverse, with each degenerate set given once. Stability away from Γ wasn't calculated.", "The remaining notes are on the crystal's structure and ground state.", "r²SCAN binds monovalent Cu in oxides too weakly against divalent Cu and the metal, by about 0.1 eV for each Cu atom in our test against measurement. So it makes Cu₂O unstable against CuO and Cu, though the real one is stable.", "r²SCAN puts Cu's and Ag's filled d levels too high, so such a compound's gap is typically 0.8 to 1.5 eV too narrow, and can close."], "values": {"static_permittivity": 12.5, "electronic_permittivity": 5.51, "ionic_permittivity": 7.01, "refractive_index": 2.35, "principal_refractive_indices": [2.219, 2.409, 2.409], "birefringence": 0.19, "reflectance_below_the_gap": 0.162, "electronic_polarisability_Å3_per_formula_unit": 7.29, "static_permittivity_tensor": [[14.8, 0, 0], [0, 14.8, 0], [0, 0, 8.04]], "electronic_permittivity_tensor": [[5.8, 0, 0], [0, 5.8, 0], [0, 0, 4.92]], "born_charges_e": [{"site": "Cu", "mean": 0.65, "tensor": [[0.32, 0, 0], [0, 0.32, 0], [0, 0, 1.3]]}, {"site": "Sc", "mean": 3.97, "tensor": [[4.32, 0, 0], [0, 4.32, 0], [0, 0, 3.28]]}, {"site": "O", "mean": -2.31, "tensor": [[-2.32, 0, 0], [0, -2.32, 0], [0, 0, -2.29]]}], "infrared_active_frequencies_cm-1": [138, 344, 354, 628], "permittivity_that_each_adds": [0.45, 0.41, 5.53, 0.63], "other_optical_frequencies_cm-1": [391, 700], "highest_polar_longitudinal_frequency_cm-1": 747}, "structure": {"cell": {"a": 3.216, "c": 17.031}, "sites": [["Cu", "3a", 0, 0, 0], ["Sc", "3b", 0, 0, 0.5], ["O", "6c", 0, 0, 0.107]], "relaxed_in": "r²SCAN", "starting_structure": "a measured one from the Crystallography Open Database"}, "ground_state": {"method": "r²SCAN", "program": "dft", "energy_above_hull_meV_per_atom": 12, "magnetic_order": "none"}, "notes_on_the_results": {"notes": ["Of the 7.01 that the ions add to the mean permittivity, 5.53 comes from the vibration at 354 cm⁻¹ (kinetic energy 68% O and 31% Sc) and 0.63 from that at 628 cm⁻¹ (76% O and 20% Cu). The lowest vibration that adds 0.1 or more is at 138 cm⁻¹ (53% Cu and 37% Sc), and adds 0.45. The polar vibrations' mean frequency, weighted by what each adds and taken over inverse squares, is 311 cm⁻¹.", "The lowest optical vibration's kinetic energy is 53% Cu and 37% Sc, and the highest one's 100% O.", "The structure's symmetry forbids piezoelectricity."]}, "run_times": {"this_property": ["r²SCAN DFPT Γ-point phonons, permittivity and Born charges with their ground state (4 atoms, 338 k-points, 2,704-point k-mesh for the field's response in a reduced basis): 5.1 min on 16 vCPUs (Intel Xeon)."]}}